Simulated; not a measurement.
{"formula": "Na3LiZr2S6", "space_group": "C2/m", "property": "orbital make-up of the electronic states", "method": {"name": "r²SCAN, with Löwdin's projections of the states", "program": "our DFT code", "known_error": "In our tests on 61 crystals, our DFT code and VASP agreed within 0.05 eV on a centre and 1 point on a share nine times in ten, but another choice of orbitals often changes a share by 10 to 60% of itself, and typically moves a centre by 0.1 eV, or by 0.3 for an early metal's d and 0.7 for a metal's p."}, "notes": ["Our DFT code projects the states on free atoms' orbitals, made orthogonal by Löwdin's method, and our own script averages over energy, so counts and shares are approximate.", "A shell's centre is the mean energy of the middle 80% of its filled states, over all its element's atoms, and its marks are the means around their 10% and 90% points. Its count includes its share of the bonds, so a formally empty shell has one too.", "Energies are from the valence-band top, and states are counted down to −17 eV. A shell may have gaps between its marks, so its centre is a mean and needn't be a level. Weight in a distant band can pull a mark far out, and the centre too.", "The shares of the highest filled and the lowest empty state are means over any states that are degenerate with them. Those within 0.3 eV can differ, since a flatter band nearby can outweigh that state.", "The rest of the states lies in shells that aren't named, such as most elements' outer s, or in no orbital, as between the atoms. Most metals' empty p shells aren't projected on, so their neighbours' counts and shares take in part of that weight.", "The remaining notes are on the crystal's structure and ground state.", "The gap in r²SCAN is typically 20 to 30% too narrow, by our tests."], "values": {"filled_shells": {"Zr 4d": {"electrons_per_atom": 2.5, "centre_eV": null, "lower_mark_eV": null, "upper_mark_eV": -1.4}, "S 3p": {"electrons_per_atom": 4.9, "centre_eV": -1.87, "lower_mark_eV": -3.3, "upper_mark_eV": -0.5}}, "shares_within_0.3_eV_of_the_valence_band_top_percent": {"S 3p": 97, "Zr 4d": 2, "the rest": 2}, "shares_within_0.3_eV_of_the_conduction_band_bottom_percent": {"Zr 4d": 73, "S 3p": 16, "the rest": 11}, "shares_of_the_highest_filled_state_percent": {"S 3p": 98, "the rest": 1}, "shares_of_the_lowest_empty_state_percent": {"Zr 4d": 73, "S 3p": 12, "the rest": 15}}, "structure": {"cell": {"a": 6.552, "b": 11.348, "c": 6.906, "beta": 108.48}, "sites": [["Na", "2a", 0, 0, 0], ["Na", "4g", 0, 0.3388, 0], ["Li", "2d", 0, 0.5, 0.5], ["Zr", "4h", 0, 0.1676, 0.5], ["S", "4i", 0.2254, 0, 0.7195], ["S", "8j", 0.2478, 0.3259, 0.72]], "relaxed_in": "r²SCAN", "starting_structure": "a calculated one from the Alexandria database"}, "ground_state": {"method": "r²SCAN", "program": "our DFT code", "energy_above_hull_meV_per_atom": 0, "magnetic_order": "none"}, "notes_on_the_results": {"notes": ["Part of Zr 4d lies far down, among the s bands, which pull its lower mark down to −9.6 eV, and can pull its centre too, which comes out at −3.09 eV, so neither is given as a value."]}, "run_times": {"this_property": ["Our DFT code, r²SCAN single point with density of states (12 atoms, 100 k-points, 900-point k-mesh for the density of states): 21 s on 16 vCPUs (AMD EPYC)."]}}